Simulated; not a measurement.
{"film": "amorphous In–Zn oxide (In:Zn = 1:1)", "defect": "one added H", "series": "Added H atoms in amorphous In–Zn oxide (In:Zn = 1:1), from site to site", "method": "Plane-wave PAW DFT in our DFT code, at the one k-point (¼, ¼, ¼) and at the film's own fixed lattice. r²SCAN found the structures, with the middle of a smooth cutoff at 330 eV in the searches and then at 540 eV. HSE06, DD-PBE0 and HISS are single points at those structures, at 510 eV. DD-PBE0 has 1/ε∞ = 0.248 of exact exchange, by the film's calculated ε∞, and HISS is a double range-separated hybrid. An even number of electrons was relaxed without spin, and then tested for a lower magnetic state in r²SCAN, but in the hybrids only at saddles with a narrow gap. \"HSE06, relaxed\" is no single point, but has each structure converged again in HSE06. At each charge DFT relaxed starting structures about the site, and for a full shell that stayed there a learned potential proposed more. The lowest form at the site was taken, which needn't be the lowest in the cell. Where hops were searched, it then settled, step by step, into any lower minimum that it reaches with its electrons kept, either over less than 0.2 eV or, if that minimum is no hop away, by a way no higher than its lowest hop. Values are for the settled form unless they say otherwise. H was searched throughout one sphere, of radius 3.5 Å about an O, so its forms lie at different places. At +1 it's a hydroxyl. At −1 it was searched as H⁻ on metal, and separately as a hydroxyl beside two electrons that metals trap within 4.2 Å of the H, and a level takes the lower of those in each method unless it says otherwise. That second search mostly began by drawing two metals together as the O between them made way. It had no learned potential, hops or settling, so how fast its form arises is unknown, and charge 0 wasn't started from it. A hop moves an O or H by over 1.5 Å to another site, or changes what an H is bonded to. It keeps any trapped electrons at every minimum and saddle on its way, and in r²SCAN has a barrier back of at least 0.15 eV. Its barrier is r²SCAN's highest saddle over the start, with no zero-point energy or correction for images. Where it has several, those within 0.1 eV of that one were tested too, and some lower ones, as where its prefactor is large. Its rate adds the waiting time over any of them that lengthens the wait by a quarter or more in some method. An untested one may still be the slowest. A rate is along that one way, and counts no time in any minimum but the start. A hop's end may fall further. A single hop may be undone, so these aren't the activation energies of diffusion. Climbing-image nudged elastic bands (NEBs) ran towards the likeliest neighbouring minima. A saddle was sought at each hump, and any that converged was relaxed down both sides, until saddles, or NEBs with no hump, joined the two ends, or a few rounds had run. The lowest hops found are given, with each sort of end in turn. Rates are from harmonic transition-state theory with quantum modes and no thermal expansion, times Skodje and Truhlar's tunnelling factor for a parabolic barrier. A prefactor is one saddle's rate divided by exp(−barrier/kT), so it includes the zero-point energy, which the barrier leaves out. Every method's rate has r²SCAN's prefactor, in which any other mode within 15 cm⁻¹ of zero counts as 15. The modes are the whole cell's, at the lower cutoff. Structures and charges are r²SCAN's. In, Ga and Zn count as bonded to O within 2.65, 2.35 and 2.5 Å, and to H within 2.45, 2.2 and 2.25. A bond to O is broken or made if it passes that by 0.15 Å on both sides. Coordinates are in Å from the O, the vacant site, the H or the middle of two H.", "film's_making": "The film is modelled by 7 cubic, periodic and stoichiometric cells of 162 atoms, with no surface and no hydrogen of their own. A learned potential cooled each from a melt, at 10 K/ps from 1,900 to 700 K, at no pressure. 5 more of this film's cells were dropped for beginning to crystallise. r²SCAN relaxed the cells to zero pressure, though a cube keeps a shear stress of about 1 GPa, and aged them: it put a vacancy (neutral, and +2) or a proton at each O, or a hydride beside each metal atom, relaxed, undid that and relaxed again, and kept any form that was over 0.04 eV lower with no O–O or metal–metal bond. A wider search can still find lower ones. A sputtered or ALD film isn't made so, and its structure may differ.", "known_errors": "At 34 sites r²SCAN's search was repeated with twice the effort and another seed. Of their 50 lowest barriers, 37 stayed within 0.05 eV. The rest moved by a median of 24%, and three several-fold, mostly as the defect began in another form. At the full cutoff and with opposite finite differences, 12 hops' r²SCAN prefactors moved by 0.08 of a decade (root mean square; 20%), but the harmonic approximation itself wasn't tested. Converged again in cells eight times as large, in r²SCAN at the lower cutoff, 61 barriers moved by 0.10 eV (root mean square; 12% of their mean), and most where the defect rearranges the film widely. Nine more had saddles whose filled level lay over r²SCAN's conduction edge or within 0.3 eV of it, and at least four of those ionised. Even with their electrons kept at the defect, the nine fell by 25% on average (17% in HSE06 at those structures), and two by over 75%. At the same structures, 31 r²SCAN barriers differed in VASP by 0.05 eV (root mean square; 6%). Against the RPA at the same structures, 36 barriers of defects with H were on average 12% lower in r²SCAN, and 7 to 8% in HSE06 and DD-PBE0, while HISS's scattered by 12%. For 24 of bare vacancies, the root mean square difference was 5% in HSE06 and DD-PBE0, 10% in r²SCAN and 14% in HISS. ", "lab_check": "We found no measurement of single hops in a film, or of H⁻'s, so only H⁺'s long-range diffusion was tested. For H⁺ in crystalline In₂O₃, HSE06's diffusivity at 450 °C was 6 times the measured one, within our bar of 30 times, but its activation energy was 44% (0.21 eV) too high, which misses our bar of 25%. In amorphous InGaZnO₄, HSE06's diffusivity (a geometric mean of eight cells) was off from four measured ones by a factor of 12 (from the logarithms' root mean square), within the bar of 30, being about 12 times too low at 100 °C and 19 times too high at 400. Its activation energy was 54% (0.44 eV) over the slope through those four, which misses the bar of 25%, and the other methods' were 46 to 68% over. The search was widened after the first comparison, in which HSE06 had a factor of 14 and 61%. The four are from one study, by way of a later paper's figure, of films rich in H whose ratio we took to be 1:1:1, and don't lie on one line: deuterium's slope up to 200 °C is 0.89 eV, and H's from 300 °C is 1.29. In crystalline ZnO, where we set no bar as measured slopes disagree, HSE06's diffusivity at 300 °C was about 85 times two measured ones, which traps may lower. Models of films' anneals and transistors' drift that were built on like calculations have missed their tests against measurements.", "cell": {"atoms": "In36 Zn36 O90", "side_Å": 12.82, "film's_density_g/cm³": 6.32}, "site": "cell 1, site 87, an O that was chosen at random, apart from its cell's others", "charges": [{"charge": "+1", "start": {"hydrogen_is": "a hydroxyl", "hydrogen": [{"nearest_O_Å": 0.971, "next_O_Å": 2.34, "between_those_O_Å": 3.28, "nearest_O's_metals": "Zn at 2.08 Å (4 O), Zn at 2.08 Å (4 O), Zn at 2.23 Å (4 O)", "Bader_charge_e": 0.58}]}, "search": "14 relaxations at neighbouring places, 38 NEBs and 41 saddles", "hops": [{"hop": "the proton moves to another O", "saddles_on_the_way": 2, "H_moves_Å": [1.67], "film's_change": {"furthest_move": "Zn by 0.91 Å", "move_over_0.5_Å": "1 Zn and 2 O", "bonds_broken": "1 Zn–O", "bonds_made": "1 In–O"}, "saddle": {"its_unstable_mode_moves_most": "H", "hydrogen": [{"nearest_O_Å": 1.248, "next_O_Å": 1.27, "between_those_O_Å": 2.52, "nearest_O's_metals": "Zn at 2.00 Å (4 O), In at 2.08 Å (5 O), In at 2.24 Å (6 O)", "Bader_charge_e": 0.61}], "atoms_within_3.5_Å_of_the_moving_H_xyz": "H 0.00 0.00 0.00; O -0.85 -0.29 0.87; O 0.86 0.22 -0.91; Zn -0.50 -0.44 -2.23; Zn -1.68 1.46 1.37; O -1.62 -1.70 -1.29; O 0.06 2.36 1.36; In -0.06 -1.71 2.16; Zn 2.70 -0.54 -0.32; Zn 1.62 1.27 1.87; In -2.87 -1.03 0.25; O 1.07 -2.81 0.64; O 1.64 -0.55 2.61; Zn 0.86 -2.80 -1.23; Zn 1.68 1.60 -2.30; O -3.07 1.24 -0.09; Zn 0.19 3.40 -0.29; O -0.70 2.82 -1.88", "imaginary_wavenumber_cm⁻¹": 1213}, "end": {"hydrogen_is": "a hydroxyl", "hydrogen": [{"nearest_O_Å": 0.979, "next_O_Å": 2.2, "between_those_O_Å": 3.17, "nearest_O's_metals": "Zn at 2.07 Å (4 O), In at 2.11 Å (5 O), In at 2.22 Å (6 O)", "Bader_charge_e": 0.6}]}, "end_over_the_start_eV": {"r²SCAN": 0.2, "HSE06": 0.25, "DD-PBE0": 0.25, "HISS": 0.25}, "barrier_eV": {"r²SCAN": 0.56, "HSE06": 0.61, "DD-PBE0": 0.61, "HISS": 0.7}, "barrier's_range_across_methods": {"eV": 0.13, "percent_of_their_mean": 22}, "zero-point_change_eV": -0.14, "rates": {"100 °C": {"prefactor_THz": 670.0, "log10_of_the_rate_per_second": {"r²SCAN": 7.2, "HSE06": 6.7, "DD-PBE0": 6.6, "HISS": 5.4}, "range_in_decades": 1.8, "H's_rate_over_D's": 6.8}, "250 °C": {"prefactor_THz": 130.0, "log10_of_the_rate_per_second": {"r²SCAN": 8.7, "HSE06": 8.3, "DD-PBE0": 8.2, "HISS": 7.4}, "range_in_decades": 1.3, "H's_rate_over_D's": 3.6}, "400 °C": {"prefactor_THz": 58.0, "log10_of_the_rate_per_second": {"r²SCAN": 9.6, "HSE06": 9.2, "DD-PBE0": 9.2, "HISS": 8.6}, "range_in_decades": 1.0, "H's_rate_over_D's": 2.7}}}, {"hop": "the proton moves to another O", "saddles_on_the_way": 2, "H_moves_Å": [3.66], "film's_change": {"furthest_move": "Zn by 0.81 Å", "move_over_0.5_Å": "2 Zn", "bonds_broken": "1 In–O and 3 Zn–O", "bonds_made": "2 Zn–O"}, "saddle": {"its_unstable_mode_moves_most": "H", "hydrogen": [{"nearest_O_Å": 1.109, "next_O_Å": 1.36, "between_those_O_Å": 2.46, "nearest_O's_metals": "Zn at 1.95 Å (4 O), Zn at 1.99 Å (4 O), Zn at 2.05 Å (4 O)", "Bader_charge_e": 0.6}], "atoms_within_3.5_Å_of_the_moving_H_xyz": "H 0.00 0.00 0.00; O -0.05 -0.97 -0.54; O 0.15 1.07 0.83; Zn 1.65 -0.12 -1.31; Zn -0.52 -1.73 1.20; Zn -1.81 1.23 0.33; O 0.80 1.45 -1.97; Zn 1.82 0.36 1.84; O -2.35 -0.70 0.91; Zn 0.97 2.49 -0.30; O 2.83 -0.16 0.21; Zn -0.94 0.83 -2.70; Zn 0.13 -2.18 -2.10; O -2.49 1.24 -1.57", "imaginary_wavenumber_cm⁻¹": 316}, "end": {"hydrogen_is": "a hydroxyl", "hydrogen": [{"nearest_O_Å": 0.968, "next_O_Å": 2.21, "between_those_O_Å": 2.67, "nearest_O's_metals": "Zn at 1.99 Å (4 O), Zn at 1.99 Å (4 O), Zn at 2.01 Å (4 O)", "Bader_charge_e": 0.56}]}, "end_over_the_start_eV": {"r²SCAN": 0.69, "HSE06": 0.73, "DD-PBE0": 0.73, "HISS": 0.82}, "barrier_eV": {"r²SCAN": 0.99, "HSE06": 1.05, "DD-PBE0": 1.06, "HISS": 1.22}, "barrier's_range_across_methods": {"eV": 0.23, "percent_of_their_mean": 22}, "zero-point_change_eV": -0.14, "rates": {"100 °C": {"prefactor_THz": 220.0, "log10_of_the_rate_per_second": {"r²SCAN": 1.0, "HSE06": 0.1, "DD-PBE0": 0.0, "HISS": -2.2}, "range_in_decades": 3.1, "H's_rate_over_D's": 2.7}, "250 °C": {"prefactor_THz": 79.0, "log10_of_the_rate_per_second": {"r²SCAN": 4.4, "HSE06": 3.7, "DD-PBE0": 3.7, "HISS": 2.1}, "range_in_decades": 2.2, "H's_rate_over_D's": 2.1}, "400 °C": {"prefactor_THz": 45.0, "log10_of_the_rate_per_second": {"r²SCAN": 6.2, "HSE06": 5.8, "DD-PBE0": 5.7, "HISS": 4.5}, "range_in_decades": 1.7, "H's_rate_over_D's": 1.8}}, "notes": ["At the saddle, relaxing in HSE06 led to another structure, with a move of 0.5 Å, so that has no value.", "At the end, relaxing in HSE06 led to another structure, with a move of 0.9 Å, so that has no value."]}, {"hop": "the proton moves to another O", "saddles_on_the_way": 1, "H_moves_Å": [2.74], "film's_change": {"furthest_move": "Zn by 1.03 Å", "move_over_0.5_Å": "1 Zn and 1 O", "bonds_broken": "1 Zn–O", "bonds_made": "2 Zn–O"}, "saddle": {"its_unstable_mode_moves_most": "H", "hydrogen": [{"nearest_O_Å": 1.213, "next_O_Å": 1.3, "between_those_O_Å": 2.51, "nearest_O's_metals": "Zn at 2.15 Å (4 O), Zn at 2.17 Å (4 O), Zn at 2.20 Å (5 O), Zn at 2.38 Å (5 O)", "Bader_charge_e": 0.59}], "atoms_within_3.5_Å_of_the_moving_H_xyz": "H 0.00 0.00 0.00; O -1.00 -0.67 0.11; O 1.15 0.60 -0.09; Zn 0.42 -1.77 1.29; Zn -1.62 0.69 -1.51; Zn -0.14 -2.06 -1.63; O 1.31 -2.29 -0.39; O 0.87 -0.37 2.62; O -0.25 2.58 1.21; In 1.59 1.47 1.89; O -0.86 -0.63 -2.70; In 2.71 -0.76 -0.76; In 0.87 2.81 -0.64; O -0.62 2.37 -2.03; Zn -2.14 2.05 1.34; Zn -2.86 -1.58 -0.56; O -3.04 1.62 -0.29", "imaginary_wavenumber_cm⁻¹": 1127}, "end": {"hydrogen_is": "a hydroxyl", "hydrogen": [{"nearest_O_Å": 0.977, "next_O_Å": 2.04, "between_those_O_Å": 3.01, "nearest_O's_metals": "In at 2.21 Å (6 O), In at 2.25 Å (6 O), In at 2.35 Å (6 O)", "Bader_charge_e": 0.57}]}, "end_over_the_start_eV": {"r²SCAN": 0.54, "HSE06": 0.61, "DD-PBE0": 0.61, "HISS": 0.65}, "barrier_eV": {"r²SCAN": 1.04, "HSE06": 1.12, "DD-PBE0": 1.12, "HISS": 1.19}, "barrier's_range_across_methods": {"eV": 0.15, "percent_of_their_mean": 13}, "zero-point_change_eV": -0.12, "rates": {"100 °C": {"prefactor_THz": 180.0, "log10_of_the_rate_per_second": {"r²SCAN": 0.2, "HSE06": -0.8, "DD-PBE0": -0.9, "HISS": -1.8}, "range_in_decades": 2.0, "H's_rate_over_D's": 6.5}, "250 °C": {"prefactor_THz": 38.0, "log10_of_the_rate_per_second": {"r²SCAN": 3.6, "HSE06": 2.8, "DD-PBE0": 2.8, "HISS": 2.1}, "range_in_decades": 1.4, "H's_rate_over_D's": 3.5}, "400 °C": {"prefactor_THz": 18.0, "log10_of_the_rate_per_second": {"r²SCAN": 5.5, "HSE06": 4.9, "DD-PBE0": 4.9, "HISS": 4.4}, "range_in_decades": 1.1, "H's_rate_over_D's": 2.7}}}], "notes": ["At the start, relaxing in HSE06 led to another structure, with a move of 0.7 Å, so that has no value."]}, {"charge": "−1", "start": {"hydrogen_is": "H on metal", "hydrogen": [{"nearest_O_Å": 2.731, "its_metals": "Zn at 1.67 Å (3 O), In at 1.84 Å (4 O)", "Bader_charge_e": -0.44}]}, "search": "42 relaxations at neighbouring places, 17 NEBs and 20 saddles", "ionising": "It can give electrons to the conduction band, as it becomes a hydroxyl. In r²SCAN the lowest such way found has its top 1.12 eV over the start. That is only an upper bound, and has no rate, since the band lies well over its true edge at this k-point.", "hops": [{"hop": "from H on metal to a hydroxyl", "saddles_on_the_way": 2, "H_moves_Å": [2.21], "film's_change": {"furthest_move": "O by 0.84 Å", "move_over_0.5_Å": "3 O and 1 In", "bonds_broken": "3 In–O and 1 Zn–O", "bonds_made": "1 In–O and 1 Zn–O"}, "saddle": {"its_unstable_mode_moves_most": "H", "hydrogen": [{"nearest_O_Å": 1.495, "its_metals": "Zn at 1.94 Å (3 O), In at 2.09 Å (4 O)", "Bader_charge_e": -0.03}], "atoms_within_3.5_Å_of_the_moving_H_xyz": "H 0.00 0.00 0.00; O -0.49 1.09 0.89; Zn 0.83 -1.73 0.29; In -0.32 -0.48 -2.01; O 0.00 -1.71 2.06; Zn 1.03 2.34 0.83; In -1.91 1.92 -0.56; O -2.37 0.07 -1.46; O -0.32 1.86 -2.13; O 2.69 -1.00 0.32; O 2.28 1.82 -0.60; In -0.68 0.18 2.92; Zn 2.70 0.02 -1.35; O -1.01 -2.58 -1.79; Zn 2.67 -0.18 2.06", "imaginary_wavenumber_cm⁻¹": 1235}, "end": {"hydrogen_is": "a hydroxyl", "hydrogen": [{"nearest_O_Å": 0.982, "next_O_Å": 2.54, "between_those_O_Å": 3.07, "nearest_O's_metals": "Zn at 2.04 Å (4 O), In at 2.28 Å (6 O), In at 2.32 Å (6 O)", "Bader_charge_e": 0.53}], "trapped_electrons": {"of_the_highest_filled_level": "In with 4 O has 17% (and gains 0.69 e), Zn with 3 O has 13% (and gains 0.34 e)", "closest_of_those_metals": "In–Zn at 2.74 Å, against 3.32 in the perfect film"}}, "end_over_the_start_eV": {"r²SCAN": -0.02, "HSE06": -0.13, "DD-PBE0": -0.11, "HISS": 0.12, "HSE06, relaxed": -0.14}, "barrier_eV": {"r²SCAN": 0.88, "HSE06": 0.93, "DD-PBE0": 0.94, "HISS": 1.25, "HSE06, relaxed": 0.92}, "barrier's_range_across_methods": {"eV": 0.37, "percent_of_their_mean": 38}, "zero-point_change_eV": -0.1, "rates": {"100 °C": {"prefactor_THz": 840.0, "log10_of_the_rate_per_second": {"HSE06": 2.4, "DD-PBE0": 2.2, "HISS": -1.9, "HSE06, relaxed": 2.5}, "range_in_decades": 4.4, "H's_rate_over_D's": 3.7}, "250 °C": {"prefactor_THz": 250.0, "log10_of_the_rate_per_second": {"HSE06": 5.5, "DD-PBE0": 5.4, "HISS": 2.4, "HSE06, relaxed": 5.5}, "range_in_decades": 3.1, "H's_rate_over_D's": 2.2}, "400 °C": {"prefactor_THz": 150.0, "log10_of_the_rate_per_second": {"HSE06": 7.2, "DD-PBE0": 7.2, "HISS": 4.9, "HSE06, relaxed": 7.3}, "range_in_decades": 2.4, "H's_rate_over_D's": 1.8}}, "notes": ["At the saddle, in r²SCAN, the highest filled level lies over the conduction edge or within 0.3 eV of it, so in a larger cell the band may take its electrons.", "At the end, in r²SCAN, the highest filled level lies over the conduction edge or within 0.3 eV of it, so in a larger cell the band may take its electrons."]}, {"hop": "H moves among the metals", "saddles_on_the_way": 2, "at_the_highest": "a rearrangement on the way", "H_moves_Å": [2.56], "film's_change": {"furthest_move": "O by 1.94 Å", "move_over_0.5_Å": "2 O and 1 Zn", "bonds_broken": "3 In–O and 2 Zn–O", "bonds_made": "2 In–O and 2 Zn–O"}, "saddle": {"its_unstable_mode_moves_most": "H", "hydrogen": [{"nearest_O_Å": 2.438, "its_metals": "Zn at 1.69 Å (4 O), Zn at 1.97 Å (4 O), In at 2.28 Å (6 O)", "Bader_charge_e": -0.44}], "atoms_within_3.5_Å_of_the_moving_H_xyz": "H 0.00 0.00 0.00; Zn -0.39 -1.08 1.23; Zn 1.87 -0.56 -0.22; In -1.43 -0.73 -1.62; O 0.71 -0.96 -2.13; O 1.79 -0.16 1.76; O -0.84 -2.43 -0.17; O -1.24 0.62 2.33; O -0.95 1.38 -2.17; O 0.71 2.66 0.50; In 0.70 1.62 2.37; O -3.10 0.04 -0.43; O 2.40 -2.41 -0.23; In -0.56 3.17 -1.12; In 1.00 0.95 -3.14", "imaginary_wavenumber_cm⁻¹": 137}, "end": {"hydrogen_is": "H on metal", "hydrogen": [{"nearest_O_Å": 2.485, "its_metals": "Zn at 1.68 Å (4 O), In at 1.92 Å (5 O)", "Bader_charge_e": -0.43}]}, "end_over_the_start_eV": {"r²SCAN": 0.8, "HSE06": 0.83, "DD-PBE0": 0.83, "HISS": 1.03}, "barrier_eV": {"r²SCAN": 0.97, "HSE06": 1.03, "DD-PBE0": 1.03, "HISS": 1.32, "HSE06, relaxed": 0.99}, "barrier's_range_across_methods": {"eV": 0.35, "percent_of_their_mean": 33}, "zero-point_change_eV": -0.09, "rates": {"100 °C": {"prefactor_THz": 460.0, "log10_of_the_rate_per_second": {"r²SCAN": 1.6, "HSE06": 0.7, "DD-PBE0": 0.7, "HISS": -3.2, "HSE06, relaxed": 1.2}, "range_in_decades": 4.8, "H's_rate_over_D's": 1.1}, "250 °C": {"prefactor_THz": 320.0, "log10_of_the_rate_per_second": {"r²SCAN": 5.2, "HSE06": 4.6, "DD-PBE0": 4.6, "HISS": 1.8, "HSE06, relaxed": 4.9}, "range_in_decades": 3.4, "H's_rate_over_D's": 1.1}, "400 °C": {"prefactor_THz": 270.0, "log10_of_the_rate_per_second": {"r²SCAN": 7.2, "HSE06": 6.7, "DD-PBE0": 6.7, "HISS": 4.5, "HSE06, relaxed": 7.0}, "range_in_decades": 2.6, "H's_rate_over_D's": 1.1}}, "notes": ["At the end, relaxing in HSE06 led to another structure, with a move of 0.5 Å, so that has no value."]}]}], "note_on_the_runs": "A run of rough relaxations has up to four, with the time of all and the steps of the longest.", "run_times": ["rough r²SCAN relaxations of a search, in our DFT code, 16 runs (163 atoms): 131 to 522 s each on 8 vCPUs (AMD EPYC, Intel Xeon).", "rough r²SCAN bands, with their saddles and descents, in our DFT code, 55 runs (163 atoms): 88 to 2,265 s each on 8 vCPUs (AMD EPYC, Intel Xeon).", "r²SCAN saddle search and single point, in our DFT code, 6 runs (163 atoms): 247 to 809 s each on 8 vCPUs (AMD EPYC, Intel Xeon).", "single points in HSE06, DD-PBE0, HISS, with the search for lower states, in our DFT code (163 atoms): 41 s on one H100.", "HSE06 saddle search and single point, in our DFT code (163 atoms): 33 s on one H100.", "r²SCAN relaxation and single point, in our DFT code, 5 runs (163 atoms): 219 to 243 s each on 8 vCPUs (AMD EPYC).", "single points in HSE06, DD-PBE0, HISS, with the search for lower states, in our DFT code, 9 runs (163 atoms): 35 to 95 s each on one H200.", "HSE06 relaxation and single point, in our DFT code, 5 runs (163 atoms): 20 to 21 s each on one H200.", "the whole cell's rough r²SCAN force constants, by finite differences, in our DFT code, 6 runs (163 atoms): 152 to 179 s each on one H200.", "the whole cell's rough r²SCAN force constants, by finite differences, in our DFT code (163 atoms): 182 s on one H100.", "HSE06 saddle search and single point, in our DFT code, 4 runs (163 atoms): 27 to 58 s each on one H200."]}